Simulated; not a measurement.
{"formula": "CsRb2SrCl5", "space_group": "Immm", "property": "relaxed structure and formation energy", "method": {"name": "r²SCAN+rVV10", "program": "dft"}, "notes": ["A learned potential took the relaxation's first steps, and DFT finished it. No distortion of lower symmetry was looked for, except any that an order of spins or orbitals brings, so the crystal may be unstable against one.", "The hull is built from a list of measured and predicted phases of these elements, in the same method. Most of those were relaxed by a learned potential and then loosely by DFT, which in a few left the potential's cell as it was.", "A label such as Cl1 counts that element's sites, in the structure's order.", "The formation energy is relative to bcc Cs, bcc Rb, fcc Sr (ferromagnetic in r²SCAN+rVV10, unlike the real metal; the moments lower that metal by about 8 meV per Sr atom) and Cl₂ molecules.", "Our list of phases has no other structure of this formula, so none was compared.", "The gap of a halide in r²SCAN+rVV10 is typically 25 to 35% too narrow, by our tests."], "values": {"formation_energy_eV_per_atom": -2.465, "energy_above_hull_meV_per_atom": 58, "cohesive_energy_eV_per_atom": 3.68, "band_gap_eV": 5.07, "gap_is_direct": true, "least_direct_gap_eV": 5.07, "density_g_per_cm3": 2.85, "volume_Å3_per_atom": 36.85, "magnetic_order": "none", "dimensions_of_bonding": 3, "is_polar": false, "nearest_neighbours_Å": {"Sr–Cl": 2.73, "Rb–Cl": 3.19, "Cs–Cl": 3.85}, "neighbours": {"Cs": "10 Cl (2 at 3.85 and 8 at 3.93 Å)", "Rb": "7 Cl (2 at 3.19, 1 at 3.26 and 4 at 3.54 Å)", "Sr": "6 Cl (2 at 2.73 and 4 at 2.85 Å) [SrCl₆ octahedron, angles 86 to 94°]", "Cl1": "2 Sr at 2.73 Å (180° apart), 2 Rb at 3.26 Å and 2 Cs at 3.85 Å", "Cl2": "1 Sr at 2.85 Å, 3 Rb (1 at 3.19 and 2 at 3.54 Å) and 2 Cs at 3.93 Å"}, "lowest_mixture_of_other_formulas": [{"formula": "RbSr2Cl5", "space_group": "P2_1/c", "share_of_atoms": 0.444, "formation_energy_eV_per_atom": -2.795, "structure_is_from": "the Materials Project"}, {"formula": "RbCl", "space_group": "Pm-3m", "share_of_atoms": 0.333, "formation_energy_eV_per_atom": -2.282, "structure_is_from": "the Materials Project"}, {"formula": "CsCl", "space_group": "Pm-3m", "share_of_atoms": 0.222, "formation_energy_eV_per_atom": -2.341, "structure_is_from": "the Materials Project"}], "energy_above_that_mixture_meV_per_atom": 58}, "structure": {"cell": {"a": 5.452, "b": 7.701, "c": 15.797}, "sites": [["Cs", "2a", 0, 0, 0], ["Rb", "4j", 0.5, 0, 0.2935], ["Sr", "2c", 0.5, 0.5, 0], ["Cl", "2d", 0.5, 0, 0.5], ["Cl", "8l", 0, 0.2511, 0.3678]], "relaxed_in": "r²SCAN+rVV10", "before_relaxation": {"source": "a calculated one from the Alexandria database", "space_group": "Immm", "cell": {"a": 5.566, "b": 7.965, "c": 16.028}, "sites": [["Cs", "2a", 0, 0, 0], ["Rb", "4j", 0.5, 0, 0.2908], ["Sr", "2c", 0.5, 0.5, 0], ["Cl", "2d", 0.5, 0, 0.5], ["Cl", "8l", 0, 0.2471, 0.3684]]}}, "notes_on_the_results": {"notes": ["Through its 6 Cl, Sr shares corners with 2 Sr (Sr–Cl–Sr 180°). That count leaves out Cs and Rb.", "The RbCl in the mixture lies 5 meV per atom below its usual form, which is in space group Fm-3m (COD 9009736).", "No moments survive from a start with parallel spins.", "The band gap is direct, at Γ. The valence bands are as high at the zone-boundary point k = (0, 0, 1), to within 0.01 eV. Here k is in the reciprocal axes of the conventional cell."], "on_the_method": {"known_error": "On compounds with a large volume per atom in our tests, it missed measured formation enthalpies by 0.06 eV per atom and volumes by 1.7% on average. Its competing phases and elements may have used any of our builds. Put on one zero, their energies agreed within 0.13 meV per atom in nine of ten, but about one magnetic run in fifty ended in another state."}}, "run_times": {"relaxation_and_ground_state": ["The learned potential PET-MAD, first guess at the structure, which DFT may not use (9 atoms): 13 s on 4 vCPUs (AMD EPYC).", "r²SCAN+rVV10 single point (9 atoms, 24 k-points, spin-polarised): 7 s on 4 vCPUs (AMD EPYC).", "r²SCAN+rVV10 relaxation (9 atoms, 24 k-points, 5 steps): 14 s on 4 vCPUs (Intel Xeon).", "r²SCAN+rVV10 relaxation (9 atoms, 135 k-points, 2 steps): 10 s on 16 vCPUs (Intel Xeon).", "r²SCAN+rVV10 single point with band energies, 2 runs (9 atoms, 24 k-points): 4 s (bands at 8 k-points) and 10 s (bands at 48 k-points) on 4 vCPUs (AMD EPYC).", "Together these used 5.9 vCPU-minutes."]}}